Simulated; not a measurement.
{"what": "The passage of one H₂ molecule from the gas through monolayer 1H-MoSe₂ with one Se vacancy in the upper face.", "series": ["Gases through monolayer 1H-MoSe₂ with one Se vacancy in the upper face (the gas changes)", "H₂ through openings in monolayer 1H-MoSe₂ (the opening changes)", "H₂ through sheets with one chalcogen vacancy in the upper face (the sheet changes)"], "method": "Plane-wave PAW DFT in VASP 6.6.1, with Gaussian smearing of 0.01 eV, and a correction of the energy for the cell's dipole. Structures, and every value that names no other method, are from r²SCAN+rVV10 on Γ alone, at its own lattice constant. Structures, paths and vibrations are on quicker settings (450 eV, coarser grids and softer datasets), and the values under energies are single points at 500 eV. At each minimum and top the next lower total moment was tried too. So was the next higher, if the free guest and the empty sheet have that much, if moments were opposed, or if the gap for turning a spin was under 1.2 eV. Where a low-lying state had two or more unpaired electrons on separate atoms, one start with those opposed was tried as well. The values of HSE06+D3(BJ), rev-vdW-DF2, RPBE+D3(0) are single points at those structures, from r²SCAN+rVV10's lowest spin state and any of another total within 0.4 eV, and not their own minima or saddles. D3 is added by the library dftd3, with no three-body term. Each value under energies includes the change that r²SCAN+rVV10 gave on a shifted 2×2 k-mesh. The periodic cell is neutral, with one guest, and the sheet free-standing, with no substrate or field. Spin is collinear, with no spin–orbit coupling. Energies are static, with no zero-point or thermal terms, except where they say so.", "search": "The learned potential PET-MAD-S 1.6 proposed the structures. It relaxed the gas from 36 random places and turns within the sheet, each at a fixed height and within 2.1 Å of the defect's middle, and from ten above it. From 4 of the lowest of those in which the gas and the sheet stayed whole, it pulled the gas out to both sides, which gave no whole way through. For its well, r²SCAN+rVV10 also relaxed the gas from just over that middle, in two turns. Minima were relaxed in r²SCAN+rVV10 with every atom free and the cell fixed. No way was tried on which the gas comes out in pieces or changes atoms with the sheet, and reactions weren't searched for, so a lower route or minimum may exist.", "lab_check": "This kind missed four of its five marks against measurements, in r²SCAN+rVV10, one of them only for want of two rates. The barriers out of bilayer silica's cage for Ar, Kr and Xe are 1% under, 11% over and 22% over those that we infer from release temperatures on Ru (Zhong et al., Adv. Funct. Mater. 29, 1806583), so their rise from Ar to Xe is 57% too steep. Ten wells on graphene are 19% deeper in all than values scaled from graphite's, and neon's twice as deep. Three wells' heights are within 4%. Of twelve measured limits on rates through perfect sheets, ten are met, and for two we have no rate. We found no measured barrier for a known vacancy, boundary or hole, so those are unchecked.", "known_errors": "The search can miss a lower path or minimum. Eight random cases were searched again, harder and from another seed: seven gave the same within 2 meV, and one a top 16% higher. In cells 1.8 times as large, three cases on graphene and h-BN had tops and wells within 7%. The other functionals are at the main one's lattice constant, so part of their spread is strain. In graphene and h-BN, RPBE gains about 0.8 eV for each Å by which the sheet's bonds lengthen in all, which can be most of a low barrier, and rev-vdW-DF2 a third of that. On the chalcogenides that turns the relaxations' noise into up to 0.01 eV, or all of helium's well. ", "definitions": "Energies count from the free, relaxed gas and the empty sheet, unless they say otherwise. The path runs from above the sheet to below it. A height is that of the gas's centre of mass over the sheet's middle plane, as that lies about the opening. A well is a minimum in which the gas is whole, and none of its atoms lies within 1.2 times their covalent radii's sum of one of the sheet's. A minimum that fails that test counts as bonded, but for a noble gas's. The energy that is simply called the well's is that of the lowest before the path's first hump, or where the faces are alike, of any deeper one after its last, whose mirror image would come first. One within the opening is any between the first and last humps, and can lie outside the sheet. The contacts are the shortest, and the tightest for the atoms' covalent radii, and needn't be whole shells. An element's widening is the mean move, away from the gas and within the sheet's plane, of its atom that is nearest to the gas and any up to 0.3 Å further. A tilt is the angle of the molecule's axis from the upward normal.", "empty_sheet": {"cell": "Mo27Se53", "lattice_constant_A": 3.308, "faces_are_alike": false, "widest_straight_channel_radius_to_the_nuclei_A": 1.83, "cell_moment_muB": 0, "gap_between_the_cells_levels_at_Γ_eV": {"r²SCAN+rVV10": 1.18, "HSE06+D3(BJ)": 1.6}, "about": "It was relaxed from the lowest form that an earlier search, in our DFT code, had found from starts near the plain cut. One whose atoms have hopped to other sites could be lower.", "largest_move_as_the_opening_relaxed_A": 0.16}, "free_gas": {"bonds_A": ["H–H 0.742"], "moment_muB": 0}, "outcome": "There is no barrier to give, as the learned potential found no way on which the gas came through whole and left the sheet's atoms in their places. DFT didn't test that. The search met a minimum in which the gas has broken, 0.06 eV under the free gas in r²SCAN+rVV10, which includes any change in the sheet's own form. The barrier to that wasn't calculated.", "energies": {"well_over_the_free_gas_eV": {"r²SCAN+rVV10": -0.072, "HSE06+D3(BJ)": -0.119, "rev-vdW-DF2": -0.076, "RPBE+D3(0)": -0.097}, "bonded_minimum_over_the_free_gas_eV": {"r²SCAN+rVV10": -0.059, "HSE06+D3(BJ)": -0.393, "rev-vdW-DF2": 0.165, "RPBE+D3(0)": 0.202}}, "agreement": {"well_over_the_free_gas": "The 4 functionals span 0.047 eV (65% of r²SCAN+rVV10's value), and agree on the sign."}, "well": {"height_A": 3.84, "from_the_axis_A": 0.02, "tilt_degrees": 4, "own_bonds_A": ["H–H 0.745"], "closest_contacts_A": ["H to Mo 3.88", "H to Mo 3.90", "H to Mo 3.90", "H to Se 3.60", "H to Se 3.60", "H to Se 3.63"], "bader_charge_e": -0.01, "largest_move_of_a_sheet_atom_A": 0.0, "cell_moment_muB": 0, "gap_between_the_cells_levels_at_Γ_eV": {"r²SCAN+rVV10": 1.18, "HSE06+D3(BJ)": 1.59}}, "bonded_minimum": {"height_A": 0.57, "from_the_axis_A": 0.8, "tilt_degrees": 69, "own_bonds_A": ["H–H 2.172"], "closest_contacts_A": ["H to Mo 1.86", "H to Mo 1.87", "H to Mo 1.92", "H to Mo 1.99", "H to Mo 2.00"], "bader_charge_e": -0.73, "largest_move_of_a_sheet_atom_A": 0.11, "cell_moment_muB": {"r²SCAN+rVV10": 2.0, "HSE06+D3(BJ)": 2.0, "rev-vdW-DF2": 2.0, "RPBE+D3(0)": 2.0}, "largest_opposed_moments_in_the_atoms'_spheres_muB": {"HSE06+D3(BJ)": [0.84, -0.14]}, "gap_between_the_cells_levels_at_Γ_eV": {"r²SCAN+rVV10": 0.74, "HSE06+D3(BJ)": 1.37}}, "structures": {"about": "Cartesian positions in Å, from r²SCAN+rVV10, of the guest and then of 24 of the sheet's atoms about its way.", "cell": [[14.884, 8.593, 0.0], [-14.884, 8.593, 0.0], [0.0, 0.0, 17.0]], "empty": ["Mo 3.27 -1.89 -0.04", "Mo 1.57 0.91 -0.10", "Se 3.19 0.00 1.62", "Se 3.30 0.02 -1.70", "Mo 4.93 0.96 0.00", "Mo -1.57 0.91 -0.10", "Se 0.00 0.00 -1.81", "Mo -3.29 3.80 0.00", "Se -1.60 2.76 1.62", "Se -1.67 2.84 -1.70", "Mo 0.00 3.77 -0.04", "Se 1.60 2.76 1.62", "Se 1.67 2.84 -1.70", "Mo 3.29 3.80 0.00", "Mo -1.64 -4.75 0.00", "Mo -3.27 -1.89 -0.04", "Se -1.59 -2.76 1.62", "Se -1.63 -2.87 -1.70", "Mo 0.00 -1.81 -0.10", "Se 1.59 -2.76 1.62", "Se 1.63 -2.87 -1.70", "Mo -4.93 0.96 0.00", "Se -3.19 0.00 1.62", "Se -3.30 0.02 -1.70"], "well": ["H -0.03 0.02 4.09", "H 0.03 0.01 3.34", "Mo 3.27 -1.89 -0.04", "Mo 1.57 0.91 -0.10", "Se 3.19 0.00 1.62", "Se 3.30 0.02 -1.70", "Mo 4.93 0.96 0.00", "Mo -1.57 0.91 -0.10", "Se 0.00 0.00 -1.82", "Mo -3.29 3.80 0.00", "Se -1.60 2.76 1.62", "Se -1.67 2.84 -1.70", "Mo 0.00 3.77 -0.04", "Se 1.60 2.76 1.62", "Se 1.67 2.84 -1.70", "Mo 3.29 3.80 0.00", "Mo -1.64 -4.75 0.00", "Mo -3.27 -1.89 -0.04", "Se -1.59 -2.76 1.61", "Se -1.63 -2.87 -1.70", "Mo 0.00 -1.81 -0.10", "Se 1.59 -2.76 1.62", "Se 1.63 -2.87 -1.70", "Mo -4.93 0.95 0.00", "Se -3.19 0.00 1.61", "Se -3.30 0.02 -1.70"], "bonded_minimum": ["H -1.56 -0.89 0.06", "H 0.33 -0.13 0.82", "Mo 3.30 -1.90 -0.03", "Mo 1.63 0.92 -0.11", "Se 3.23 0.00 1.62", "Se 3.33 -0.01 -1.71", "Mo 4.95 0.95 0.00", "Mo -1.65 0.96 -0.13", "Se 0.01 0.01 -1.82", "Mo -3.29 3.80 -0.01", "Se -1.61 2.79 1.62", "Se -1.66 2.90 -1.73", "Mo 0.00 3.79 -0.03", "Se 1.61 2.77 1.62", "Se 1.66 2.87 -1.70", "Mo 3.29 3.80 0.00", "Mo -1.64 -4.77 0.01", "Mo -3.28 -1.89 -0.02", "Se -1.60 -2.83 1.66", "Se -1.66 -2.90 -1.71", "Mo 0.02 -1.87 -0.10", "Se 1.62 -2.79 1.63", "Se 1.67 -2.87 -1.71", "Mo -4.97 0.96 0.00", "Se -3.26 0.04 1.64", "Se -3.37 0.00 -1.73"]}, "run_times": ["r²SCAN+rVV10 relaxations of the perfect sheet's unit in VASP, at eight lattice constants (3 atoms): 997 s on 32 vCPUs (AMD EPYC).", "r²SCAN+rVV10 relaxation in VASP, with any trials of other spin states, 6 runs (80 to 82 atoms): 1,635 to 6,560 s each on 32 vCPUs (AMD EPYC, Intel Xeon).", "r²SCAN+rVV10 relaxation in VASP, with any trials of other spin states (2 atoms): 126 s on 8 vCPUs (AMD EPYC).", "a search for resting places and paths, by the learned potential PET-MAD-S 1.6 (82 atoms): 420 s on 8 vCPUs (Intel Xeon).", "single points in VASP, with any trials of other spin states, by r²SCAN+rVV10, rev-vdW-DF2, RPBE+D3(0), 3 runs (80 to 82 atoms): 10,236 to 24,911 s each on 16 vCPUs (AMD EPYC).", "single points in VASP, with any trials of other spin states, by r²SCAN+rVV10, HSE06+D3(BJ), 3 runs (80 to 82 atoms): 3,824 to 13,737 s each on 32 vCPUs (AMD EPYC, Intel Xeon).", "the guest's vibrations by finite differences, in r²SCAN+rVV10, in VASP (2 atoms): 444 s on 8 vCPUs (Intel Xeon).", "single points in VASP, with any trials of other spin states, by r²SCAN+rVV10, rev-vdW-DF2, RPBE+D3(0) (2 atoms): 346 s on 8 vCPUs (AMD EPYC).", "single points in VASP, with any trials of other spin states, by r²SCAN+rVV10, HSE06+D3(BJ) (2 atoms): 256 s on 8 vCPUs (AMD EPYC).", "single points in VASP, with any trials of other spin states, by r²SCAN+rVV10 (2 atoms): 59 s on 8 vCPUs (Intel Xeon)."]}